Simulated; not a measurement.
{"title": "The residual resistivity of Ta2N (anti-CdI2 type) with O on sites of N, 3.0 for each 100 of all its sites, which is 9% of its N sites", "composition, at.%": {"Ta": 66.7, "N": 30.3, "O": 3.0}, "the perfect crystal": "Ta2N (anti-CdI2 type), P-3m1 (164)", "series": ["The residual resistivity of Ta2N (anti-CdI2 type) with O on sites of N", "The residual resistivity of Ta2N (anti-CdI2 type) with defects, about 3 for each 100 of all the crystal's sites", "The residual resistivity of nitrides with O on sites of N, about 3 for each 100 of all the crystal's sites"], "method": "The Kubo–Greenwood formula, summed by our own script on the levels and velocities of plane-wave PAW DFT in VASP 6.6.1, in r²SCAN, PBEsol and LDA, all on structures that PBEsol relaxed at 520 eV on 2×2×2 k-points. Each method has one self-consistent run on each cell, on 8 other inequivalent k-points, at 400 eV, with a Gaussian smearing of 0.1 eV and the PBE PAW datasets N, O and Ta. The runs have no spin, and no moments were tried. A periodic cell conducts perfectly by itself, so each one's conductivity, as a mean over directions, was summed with an added scattering rate η of 0.1 to 0.5 eV (a Lorentzian's half width), and fitted to 1/(ρ + aη) + cη. The result is the cells' mean ρ, and the extrapolation is our own. The atoms are at rest, so it leaves out phonons, as well as grain boundaries, surfaces, spin–orbit coupling and localisation beyond the cell.", "structures found by": "Three supercells of different shapes each had 132 Ta and 66 N sites. In each, 6 random N atoms were replaced by O. Each cell was shaken and relaxed on the learned potential PET-MAD, and PBEsol then relaxed its atoms and its cell. The disorder is frozen in, and wasn't annealed. We didn't calculate whether the crystal would hold so much, or would hold it in this form, so a real film may instead have other defects, clusters or a second phase.", "our tests": "We compared about 680 of our results with about 3 defects for each 100 sites, in PBEsol, with the dilute limit by another method and program, which they needn't match exactly. In hosts with ample carriers, about 530 defects with no spin gave a median of 0.99 times that limit, with four fifths between 0.78 and 1.22 times, and all between 0.3 and 2.5. Another 70 weak scatterers, whose limit is under 5 µΩ·cm, gave 0.8 to 2.3 times, and 34 that were run with spin 0.2 to 1.9. In semimetals and other hosts with few carriers, 46 gave 0.1 to 3.3 times. That leaves out the cases that we call unresolved and ten whose guests lay in another place, and no larger amount was compared. The functionals share these errors, so their spread is no bound on them.", "lab check": "This method narrowly passed its lab check on crystals. r²SCAN (or PBEsol, for three with moments) was off by a factor of 1.32 on average, where our limit for passing is 1.35, against the measured residual resistivities of 21 crystals with 2 to 26% of vacancies or solutes. It gave 0.6 to 1.3 times the measured value, but 3.5 times for one nitride whose perfect crystal is unstable. It put in the right order all ten pairs that differ only in amount, and whose measured values differ by over 20%. None had interstitials or exchanged atoms, and none was of NiAl, TiN, Ru, Mo, Rh or Ir.", "doubts": ["Some of these results are doubtful; see the notes after them."], "results": {"r²SCAN": {"the residual resistivity, in µΩ·cm": 15.7, "the same from each cell alone, µΩ·cm": [25.7, 11.1, 10.3], "the same from η of 0.2 to 0.6 eV, µΩ·cm": 19.5, "the same for the perfect crystal, which should give zero, µΩ·cm": 1.1, "states at the Fermi level, per eV and atom": 0.4, "the perfect crystal's states there": 0.37}, "PBEsol": {"the residual resistivity, in µΩ·cm": 15.0, "the same from each cell alone, µΩ·cm": [24.5, 10.3, 10.1], "the same from η of 0.2 to 0.6 eV, µΩ·cm": 19.1, "the same for the perfect crystal, which should give zero, µΩ·cm": 1.0, "states at the Fermi level, per eV and atom": 0.4, "the perfect crystal's states there": 0.37}, "LDA": {"the residual resistivity, in µΩ·cm": 14.7, "the same from each cell alone, µΩ·cm": [23.9, 10.2, 10], "the same from η of 0.2 to 0.6 eV, µΩ·cm": 18.8, "the same for the perfect crystal, which should give zero, µΩ·cm": 1.0, "states at the Fermi level, per eV and atom": 0.41, "the perfect crystal's states there": 0.38}}, "the methods' range, as % of their mean": 7, "the resistivity over the number of defects for each 100 of all the sites, µΩ·cm": {"r²SCAN": 5.2, "PBEsol": 5.0, "LDA": 4.9}, "each element's rough share of the states at the Fermi level within the atoms' spheres, in r²SCAN, %": {"Ta": 95, "N": 4, "O": 1}, "the relaxed cells, in PBEsol": {"density, g/cm³": 15.8, "the perfect crystal's density, g/cm³": 15.8, "swelling over the perfect crystal with as many sites, % by volume (unsure by 0.5 points or more)": 0.0, "the largest principal strain of any cell against the perfect crystal, at equal volumes, % (unsure by up to 2 points)": 0.8, "rms move of the atoms from their sites, Å": 0.04, "shortest and typical distance from an atom of the first element to the nearest of the second, Å": {"O–O": [2.47, 4.53], "O–N": [2.99, 3.04], "O–Ta": [2.06, 2.19], "N–N": [3.02, 3.06], "N–Ta": [2.13, 2.15], "Ta–Ta": [2.73, 2.94]}}, "the first cell": {"vectors, Å": [[6.131, -5.304, 9.69], [9.243, 10.65, -0.008], [-7.67, 7.953, 9.701]], "atoms, Å": [["N", -1.54, 2.65, 19.35], ["N", -1.52, 2.67, 9.73], ["N", -1.54, 2.65, 14.54], ["N", -3.07, 5.32, 9.7], ["N", -3.07, 5.32, 14.54], ["N", -4.58, 7.96, 9.68], ["N", 4.6, -2.63, 9.65], ["N", 3.09, 0.03, 4.84], ["N", 3.06, 0.02, 9.67], ["N", 3.08, -0.05, 14.53], ["N", 1.6, 2.7, 4.82], ["N", 1.53, 2.66, 9.69], ["N", 1.55, 2.64, 14.53], ["N", 0.04, 5.33, 4.84], ["N", 0.0, 5.3, 9.69], ["N", 0.01, 5.31, 14.54], ["N", -1.53, 7.96, 9.69], ["N", -1.53, 7.97, 14.55], ["N", -3.05, 10.62, 9.69], ["N", 7.72, -2.62, 9.64], ["N", 6.16, 0.03, 9.67], ["N", 4.62, 2.68, 4.85], ["N", 4.62, 2.67, 9.69], ["N", 4.61, 2.64, 14.53], ["N", 3.09, 5.33, 4.85], ["N", 3.08, 5.32, 9.7], ["N", 3.08, 5.31, 14.53], ["N", 1.54, 7.96, 4.85], ["N", 1.54, 7.97, 9.7], ["N", 1.55, 7.97, 14.54], ["N", 0.01, 10.63, 9.7], ["N", -1.5, 13.29, 9.69], ["N", 9.22, 0.02, 9.67], ["N", 7.69, 2.69, 4.85], ["N", 7.68, 2.67, 9.68], ["N", 6.17, 5.34, 4.84], ["N", 6.15, 5.32, 9.7], ["N", 6.16, 5.32, 14.53], ["N", 4.6, 7.96, 4.85], ["N", 4.59, 7.96, 9.73], ["N", 4.63, 7.98, 14.54], ["N", 3.05, 10.61, 4.85], ["N", 3.04, 10.61, 9.74], ["N", 3.09, 10.63, 14.54], ["N", 1.56, 13.28, 9.7], ["N", 0.03, 15.94, 9.68], ["N", 10.77, 2.7, 9.68], ["N", 9.22, 5.36, 4.84], ["N", 9.24, 5.33, 9.69], ["N", 7.7, 7.98, 9.73], ["N", 7.71, 7.98, 14.53], ["N", 6.17, 10.63, 9.76], ["N", 6.17, 10.64, 14.54], ["N", 4.63, 13.31, 9.73], ["N", 4.63, 13.31, 14.54], ["N", 3.11, 15.95, 9.68], ["N", 10.73, 8.04, 4.83], ["N", 10.77, 7.99, 9.68], ["N", 9.26, 10.65, 9.72], ["N", 9.26, 10.62, 14.54], ["O", -1.9, 2.43, 5.04], ["O", 7.74, 8.1, 4.83], ["O", 6.47, 10.79, 4.68], ["O", 4.77, 13.27, 4.84], ["O", 12.27, 5.32, 9.65], ["O", 8.92, 10.5, 4.97], ["Ta", 0.02, 1.78, 1.13], ["Ta", 1.63, 0.98, 3.56], ["Ta", -1.5, 4.34, 6.04], ["Ta", 0.0, 3.53, 8.44], ["Ta", -1.53, 4.43, 10.94], ["Ta", 0.01, 3.53, 13.31], ["Ta", -1.54, 4.41, 15.77], ["Ta", 0.01, 3.54, 18.13], ["Ta", -3.07, 7.08, 10.94], ["Ta", -1.53, 6.2, 13.31], ["Ta", 4.6, -0.87, 6.08], ["Ta", 6.15, -1.74, 8.43], ["Ta", -4.6, 9.73, 10.93], ["Ta", 4.64, 0.91, 3.61], ["Ta", 4.61, -0.88, 10.89], ["Ta", 0.14, 3.6, 3.55], ["Ta", 3.08, 1.78, 6.08], ["Ta", 4.61, 0.91, 8.45], ["Ta", 3.08, 1.77, 10.92], ["Ta", 4.62, 0.86, 13.3], ["Ta", 3.08, 1.73, 15.76], ["Ta", -1.52, 6.19, 8.44], ["Ta", 1.54, 4.42, 6.09], ["Ta", 3.08, 3.56, 8.46], ["Ta", 1.54, 4.42, 10.93], ["Ta", 3.08, 3.53, 13.3], ["Ta", 1.54, 4.41, 15.76], ["Ta", -3.04, 8.85, 8.45], ["Ta", 0.0, 7.06, 6.09], ["Ta", 1.54, 6.21, 8.47], ["Ta", 0.0, 7.07, 10.94], ["Ta", 1.55, 6.2, 13.31], ["Ta", 0.01, 7.07, 15.77], ["Ta", 1.57, 6.22, 18.12], ["Ta", -1.53, 9.73, 10.94], ["Ta", 0.02, 8.86, 13.32], ["Ta", 6.16, 1.79, 6.07], ["Ta", 7.69, 0.91, 8.44], ["Ta", 4.62, 4.44, 1.21], ["Ta", 6.18, 3.58, 3.61], ["Ta", 7.68, -0.87, 10.91], ["Ta", 3.15, 3.59, 3.59], ["Ta", 6.15, 1.78, 10.92], ["Ta", 1.58, 6.23, 3.59], ["Ta", 4.63, 4.45, 6.08], ["Ta", 6.15, 3.57, 8.45], ["Ta", 4.62, 4.43, 10.93], ["Ta", 6.14, 3.55, 13.3], ["Ta", 4.61, 4.42, 15.77], ["Ta", 0.01, 8.86, 8.47], ["Ta", 3.06, 7.07, 6.1], ["Ta", 4.62, 6.22, 8.46], ["Ta", 3.06, 7.07, 10.94], ["Ta", 4.62, 6.21, 13.31], ["Ta", 3.09, 7.08, 15.76], ["Ta", -1.5, 11.52, 8.45], ["Ta", 1.52, 9.72, 6.1], ["Ta", 3.09, 8.87, 8.47], ["Ta", 1.52, 9.73, 10.95], ["Ta", 3.09, 8.87, 13.31], ["Ta", 1.55, 9.74, 15.77], ["Ta", 3.1, 8.87, 18.14], ["Ta", 0.01, 12.41, 10.94], ["Ta", 1.55, 11.54, 13.31], ["Ta", 6.16, 7.11, 1.23], ["Ta", 7.69, 6.23, 3.58], ["Ta", 9.23, 1.79, 10.9], ["Ta", 4.65, 6.23, 3.6], ["Ta", 7.69, 4.47, 6.08], ["Ta", 9.23, 3.57, 8.45], ["Ta", 7.69, 4.43, 10.92], ["Ta", 3.09, 8.86, 3.61], ["Ta", 6.11, 7.1, 6.11], ["Ta", 7.69, 6.23, 8.47], ["Ta", 6.15, 7.08, 10.94], ["Ta", 7.7, 6.21, 13.3], ["Ta", 6.16, 7.09, 15.77], ["Ta", 1.56, 11.52, 8.46], ["Ta", 4.51, 9.68, 6.12], ["Ta", 6.15, 8.87, 8.54], ["Ta", 4.61, 9.74, 10.97], ["Ta", 6.17, 8.87, 13.31], ["Ta", 4.63, 9.75, 15.77], ["Ta", 0.03, 14.17, 8.45], ["Ta", 3.06, 12.35, 6.12], ["Ta", 4.61, 11.52, 8.57], ["Ta", 3.09, 12.4, 10.95], ["Ta", 4.63, 11.53, 13.32], ["Ta", 3.09, 12.42, 15.76], ["Ta", 12.29, 3.53, 8.4], ["Ta", 1.56, 15.06, 10.91], ["Ta", 3.08, 14.21, 13.32], ["Ta", 7.74, 9.74, 1.2], ["Ta", 9.29, 8.95, 3.49], ["Ta", 10.74, 4.43, 10.98], ["Ta", 6.11, 8.92, 3.61], ["Ta", 9.25, 7.12, 6.11], ["Ta", 10.72, 6.25, 8.4], ["Ta", 9.25, 7.09, 10.94], ["Ta", 4.65, 11.45, 3.63], ["Ta", 7.51, 9.72, 6.31], ["Ta", 9.23, 8.89, 8.49], ["Ta", 7.72, 9.75, 10.96], ["Ta", 9.25, 8.86, 13.29], ["Ta", 7.72, 9.74, 15.76], ["Ta", 3.11, 14.17, 8.46], ["Ta", 6.0, 12.21, 6.33], ["Ta", 7.7, 11.54, 8.54], ["Ta", 6.18, 12.42, 10.95], ["Ta", 7.72, 11.52, 13.31], ["Ta", 6.17, 12.41, 15.76], ["Ta", 7.7, 11.53, 18.14], ["Ta", 4.66, 15.06, 6.11], ["Ta", -3.07, 3.54, 8.51], ["Ta", 4.64, 15.08, 10.94], ["Ta", 6.16, 14.2, 13.31], ["Ta", 12.28, 7.14, 6.05], ["Ta", 13.86, 6.26, 8.4], ["Ta", -6.14, 7.07, 10.9], ["Ta", -4.63, 6.22, 13.32], ["Ta", 12.31, 7.14, 10.89], ["Ta", 7.92, 11.69, 3.41], ["Ta", 1.49, -0.83, 6.06], ["Ta", 3.05, -1.75, 8.43], ["Ta", 10.78, 9.76, 10.91], ["Ta", 3.17, -1.76, 13.21], ["Ta", -0.01, 1.79, 6.01], ["Ta", 1.52, 0.9, 8.43], ["Ta", 0.01, 1.77, 10.95], ["Ta", 1.55, 0.85, 13.31], ["Ta", 0.01, 1.75, 15.77], ["Ta", -4.6, 6.19, 8.45]]}, "notes_on_the_results": {"doubts": ["In r²SCAN, PBEsol and LDA the cells differ so much that the value is over 15% unsure.", "In r²SCAN, PBEsol and LDA a higher range of η moves the value by over 20%."]}, "run_times": ["relaxations with the learned potential PET-MAD, and not DFT, 4 runs (198 atoms): 35 to 48 s each on 4 vCPUs (Intel Xeon).", "PBEsol relaxation, in VASP, 5 runs (198 atoms): 2,072 to 4,177 s each on 32 vCPUs (AMD EPYC, Intel Xeon).", "r²SCAN single point with optical matrix elements, in VASP, 6 runs (198 atoms): 1,182 to 2,343 s each on 32 vCPUs (AMD EPYC, Intel Xeon).", "PBEsol single point with optical matrix elements, in VASP, 6 runs (198 atoms): 831 to 1,599 s each on 32 vCPUs (AMD EPYC, Intel Xeon).", "LDA single point with optical matrix elements, in VASP, 6 runs (198 atoms): 1,019 to 1,994 s each on 32 vCPUs (AMD EPYC, Intel Xeon)."]}